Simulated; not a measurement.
{"material": "amorphous SiO₂/largely crystalline HfO₂ with an oxide layer of 50% Mg and 50% Sc", "family": "dipole layers between amorphous silica and largely crystalline hafnia", "design": {"dopant": "Sc", "codopant": "Mg", "share": 50}, "added_cations_1e14_per_cm2": {"Mg": 3.63, "Sc": 3.63}, "method": "Learned potentials made this structure. NEP89 quenched the two films, and PET-MAD relaxed them, and then, with every mass set to 25 u, melted the middle of the stack at 5000 K, held it at 3200 K for 4.5 ps, cooled it to 1400 K in 9 ps and then to 100 K, and relaxed it. r²SCAN at 500 eV (PAW, Γ point, dipole correction) then relaxed it for up to 12 steps, towards 0.12 eV/Å. Atoms tagged 0 stayed where the potentials put them, and those tagged 2 moved as one body. The undoped stacks' and crystalline oxides' values were calculated beforehand in the DFT code, with the same PAW files. A threshold shift is the vacuum step of a blank, which is the same stack with a layer of HfO₂, less this stack's.", "check_against_measurements": "This method missed its check: for six elements, differences between mean shifts were 0.32 V off, where 0.25 was allowed and predicting no change gives 0.44. That supports a large change's direction, and not its size. The other quantities are unchecked. Measured with Sc alone, in other stacks: −0.05 V for a whole film of its oxide, with fixed charge taken out (Adachi et al., ECS Transactions 11(4), 157, 2007).", "limits": "There is no silicon channel, gate metal or fixed charge, and the layer was put at the interface by hand. The potentials have no explicit long-range electrostatics. PET-MAD's energies favour large dipoles more than r²SCAN's do, so it probably exaggerates differences between layers. The slab's free faces can set its gap. The melt's height is fixed by an assumed volume for each oxide, which the added thickness mostly repeats.", "note": "This is one small glass. Its step scatters from glass to glass by 0.6 to 1.2 V, depending on the layer, so only the mean of many is a prediction. A state's shares are as the DFT code divides it among the atoms, and another division would give other shares.", "zero_of_the_shifts": "The blank only adds HfO₂ to HfO₂, which should shift nothing, yet its vacuum step lies 0.26 ± 0.05 V from that of the stack with no layer, for an unknown cause. So the zero of these shifts is unsure by about that much, and those from the blank were mostly more negative than the measured ones.", "threshold_shift_of_all_cells_V": {"mean": -0.277, "standard_error": 0.072, "cells": 128, "mean_from_the_stack_with_no_layer": -0.012}, "r2SCAN": {"vacuum_step_hafnia_less_silica_eV": -0.936, "slab_gap_eV": 4.33, "highest_filled_state_shares": {"O": 0.93, "Si": 0.0, "Hf": 0.06, "Mg": 0.0, "Sc": 0.0}, "lowest_empty_state_shares": {"O": 0.29, "Si": 0.03, "Hf": 0.06, "Mg": 0.01, "Sc": 0.62}, "threshold_shift_V": -0.486, "largest_force_left_eV_per_angstrom": 0.087, "dopants": {"Mg": {"effective_coordination_number": 4.6, "oxygen_bond_angstrom": 2.033, "share_of_its_oxygens_on_Si": 0.53, "share_of_its_oxygens_on_Hf": 0.47}, "Sc": {"effective_coordination_number": 5.09, "oxygen_bond_angstrom": 2.102, "share_of_its_oxygens_on_Si": 0.44, "share_of_its_oxygens_on_Hf": 0.67}}, "Si_O_Si_bridges": 41, "oxygens_on_one_Si": 14, "O_O_bonds": 0}, "structure_from_the_learned_potentials": {"cell_angstrom": [10.5, 10.5, 29.0], "elements": "O O Si O O O O O O Si Si O Si Si Si O O O Si O O O Si O O O Si Si O O Si O O O Si O Si O O Si O O O O O Si O Si O Si Si O O Si Si Si O O O O O Si O O O O Si Si O O O O Hf Hf O Hf O O Hf O Hf O O Hf Hf O Hf O Hf O O O O O O Hf O O O O O Hf O Hf O O Hf Hf O O Hf O O O O O O O O O Hf O O O O Hf O O Hf Hf Hf O O Hf O Hf Hf O O O O O Hf O O O Mg Sc Sc Sc O Mg O O O O Mg O O O Sc Mg", "tags": "100001000111110101000100000111101001000111011101100111001001000100101010111212121111222121222211111122111121212122212122121122121111222222221122111111111111111111", "positions_angstrom": [[5.507, 4.354, 10.507], [2.27, 1.735, 8.686], [4.449, 5.534, 6.488], [8.019, 7.15, 5.495], [8.524, 3.012, 6.72], [8.857, 2.677, 13.475], [5.318, 6.712, 5.747], [0.569, 9.319, 8.936], [6.514, 10.289, 7.986], [2.646, 0.636, 9.937], [1.774, 8.68, 11.867], [5.873, 8.502, 10.044], [9.965, 1.788, 12.657], [10.428, 8.518, 14.382], [6.81, 8.898, 8.803], [6.276, 9.332, 14.556], [5.598, 1.404, 6.123], [8.3, 9.229, 9.475], [6.651, 0.181, 6.388], [6.735, 7.722, 7.693], [9.37, 0.597, 8.139], [4.016, 1.518, 13.256], [8.494, 4.187, 7.832], [1.124, 5.967, 8.611], [9.398, 8.479, 7.186], [2.342, 7.92, 7.464], [1.857, 1.486, 7.098], [9.697, 3.802, 10.481], [3.795, 1.445, 10.679], [9.79, 7.37, 10.203], [7.428, 3.125, 14.139], [7.057, 4.287, 8.533], [0.529, 4.115, 14.98], [2.818, 5.676, 6.394], [5.484, 4.293, 8.878], [0.311, 8.442, 12.697], [4.62, 2.615, 6.62], [8.17, 0.663, 5.951], [8.886, 5.684, 7.416], [5.955, 8.746, 11.64], [8.825, 8.88, 14.433], [5.435, 7.6, 12.645], [1.88, 10.378, 6.866], [2.896, 8.876, 12.994], [10.307, 2.492, 11.237], [0.582, 6.473, 10.109], [4.791, 5.529, 8.083], [0.931, 2.552, 15.145], [5.355, 10.205, 11.957], [1.972, 9.331, 8.099], [1.638, 6.504, 7.144], [8.142, 3.933, 10.99], [10.288, 8.432, 19.8], [6.625, 3.639, 11.473], [9.27, 1.555, 6.816], [6.573, 7.714, 6.073], [1.808, 7.401, 10.845], [0.367, 1.914, 6.539], [4.869, 4.063, 5.888], [6.193, 2.057, 11.522], [4.868, 2.918, 8.222], [9.285, 6.987, 6.534], [3.149, 9.836, 9.091], [7.514, 8.822, 12.167], [9.59, 3.572, 8.86], [6.321, 9.27, 5.601], [4.826, 1.238, 11.904], [9.541, 9.507, 8.442], [1.771, 10.277, 11.166], [3.066, 2.214, 6.301], [0.208, 5.025, 10.816], [0.346, 6.641, 6.143], [5.055, 4.559, 19.376], [8.198, 4.647, 19.211], [4.784, 3.644, 15.371], [3.128, 0.751, 21.967], [1.431, 0.332, 17.73], [8.378, 9.843, 21.489], [6.778, 1.857, 18.398], [6.626, 7.438, 23.502], [9.565, 5.367, 15.386], [0.848, 1.807, 13.602], [3.316, 7.792, 16.09], [10.123, 1.528, 17.899], [10.127, 5.999, 21.979], [3.124, 4.625, 23.452], [8.381, 3.334, 23.075], [3.195, 5.846, 19.853], [4.879, 8.586, 23.073], [6.601, 0.202, 19.697], [1.379, 7.115, 21.686], [4.876, 1.869, 21.682], [4.878, 7.117, 21.684], [3.126, 9.875, 23.435], [3.051, 0.611, 19.793], [8.524, 9.634, 19.364], [6.412, 3.025, 19.944], [3.378, 8.632, 19.038], [6.542, 4.052, 17.824], [8.4, 8.105, 18.162], [10.126, 7.437, 23.501], [3.128, 5.998, 21.979], [4.61, 5.716, 17.648], [1.618, 4.507, 19.39], [1.015, 2.867, 18.469], [10.069, 5.588, 19.765], [6.627, 6.001, 21.976], [1.505, 9.604, 19.374], [10.132, 2.184, 23.495], [1.414, 5.772, 17.871], [8.378, 8.589, 23.074], [4.965, 1.472, 17.491], [8.383, 4.593, 21.496], [1.382, 1.869, 21.677], [1.373, 9.84, 21.488], [3.383, 3.424, 19.115], [6.63, 9.881, 23.445], [5.875, 6.73, 15.17], [4.883, 9.842, 21.489], [10.132, 4.627, 23.453], [10.143, 7.111, 18.25], [3.128, 2.181, 23.502], [6.654, 5.813, 19.861], [6.583, 4.028, 13.05], [4.873, 4.591, 21.496], [4.877, 3.334, 23.077], [6.716, 1.705, 14.549], [6.628, 4.628, 23.447], [5.825, 4.983, 16.155], [3.053, 7.016, 17.874], [7.17, 7.524, 13.926], [10.174, 0.449, 19.755], [8.376, 7.118, 21.684], [10.13, 0.75, 21.969], [6.628, 2.187, 23.498], [1.378, 8.584, 23.073], [6.628, 0.752, 21.97], [3.13, 7.435, 23.505], [10.127, 9.879, 23.444], [8.379, 1.868, 21.682], [8.328, 0.464, 17.812], [9.002, 5.537, 17.37], [1.38, 3.333, 23.075], [1.378, 4.589, 21.494], [8.548, 6.133, 13.885], [7.717, 4.114, 15.391], [9.279, 8.841, 11.376], [7.668, 10.483, 13.808], [4.342, 8.525, 14.537], [4.543, 1.678, 15.274], [10.209, 1.876, 15.969], [2.344, 0.285, 13.765], [3.621, 10.293, 15.272], [8.732, 2.834, 18.632], [0.055, 7.163, 15.307], [1.225, 8.29, 17.739], [4.704, 9.985, 19.555], [2.388, 2.186, 15.782], [9.291, 0.339, 12.447], [0.89, 9.698, 14.859], [2.89, 1.815, 18.049], [2.1, 9.463, 16.325]]}, "structure_after_r2SCAN": {"cell_angstrom": [10.5, 10.5, 29.0], "elements": "O O Si O O O O O O Si Si O Si Si Si O O O Si O O O Si O O O Si Si O O Si O O O Si O Si O O Si O O O O O Si O Si O Si Si O O Si Si Si O O O O O Si O O O O Si Si O O O O Hf Hf O Hf O O Hf O Hf O O Hf Hf O Hf O Hf O O O O O O Hf O O O O O Hf O Hf O O Hf Hf O O Hf O O O O O O O O O Hf O O O O Hf O O Hf Hf Hf O O Hf O Hf Hf O O O O O Hf O O O Mg Sc Sc Sc O Mg O O O O Mg O O O Sc Mg", "tags": "100001000111110101000100000111101001000111011101100111001001000100101010111212121111222121222211111122111121212122212122121122121111222222221122111111111111111111", "positions_angstrom": [[5.526, 4.371, 10.503], [2.27, 1.735, 8.686], [4.449, 5.534, 6.488], [8.019, 7.15, 5.495], [8.524, 3.012, 6.72], [8.933, 2.658, 13.39], [5.318, 6.712, 5.747], [0.569, 9.319, 8.936], [6.514, 10.289, 7.986], [2.674, 0.652, 9.922], [1.842, 8.716, 11.829], [5.877, 8.506, 10.038], [10.069, 1.798, 12.581], [10.536, 8.595, 14.345], [6.81, 8.898, 8.803], [6.402, 9.436, 14.495], [5.598, 1.404, 6.123], [8.3, 9.221, 9.463], [6.651, 0.181, 6.388], [6.735, 7.722, 7.693], [9.37, 0.597, 8.139], [4.106, 1.614, 13.174], [8.494, 4.187, 7.832], [1.124, 5.967, 8.611], [9.398, 8.479, 7.186], [2.342, 7.92, 7.464], [1.857, 1.486, 7.098], [9.741, 3.831, 10.464], [3.862, 1.448, 10.612], [9.82, 7.391, 10.214], [7.539, 3.168, 14.076], [7.057, 4.287, 8.533], [0.675, 4.216, 14.797], [2.818, 5.676, 6.394], [5.484, 4.293, 8.878], [0.4, 8.461, 12.674], [4.62, 2.615, 6.62], [8.17, 0.663, 5.951], [8.886, 5.684, 7.416], [6.015, 8.792, 11.622], [8.937, 8.963, 14.386], [5.526, 7.651, 12.641], [1.88, 10.378, 6.866], [2.994, 8.928, 12.913], [10.373, 2.508, 11.162], [0.614, 6.496, 10.111], [4.791, 5.529, 8.083], [1.064, 2.657, 15.013], [5.403, 10.243, 11.926], [1.972, 9.331, 8.099], [1.638, 6.504, 7.144], [8.194, 3.988, 10.969], [10.415, 8.531, 19.651], [6.682, 3.667, 11.433], [9.27, 1.555, 6.816], [6.573, 7.714, 6.073], [1.852, 7.436, 10.802], [0.367, 1.914, 6.539], [4.869, 4.063, 5.888], [6.28, 2.076, 11.452], [4.868, 2.918, 8.222], [9.285, 6.987, 6.534], [3.149, 9.836, 9.091], [7.581, 8.898, 12.111], [9.59, 3.572, 8.86], [6.321, 9.27, 5.601], [4.901, 1.281, 11.835], [9.541, 9.507, 8.442], [1.791, 10.325, 11.142], [3.066, 2.214, 6.301], [0.251, 5.047, 10.816], [0.346, 6.641, 6.143], [5.191, 4.655, 19.243], [8.335, 4.744, 19.09], [4.9, 3.751, 15.264], [3.269, 0.857, 21.82], [1.562, 0.432, 17.597], [8.519, 9.949, 21.342], [6.928, 1.967, 18.262], [6.768, 7.544, 23.355], [9.693, 5.43, 15.274], [0.962, 1.863, 13.497], [3.454, 7.886, 15.982], [10.263, 1.64, 17.777], [10.268, 6.105, 21.832], [3.265, 4.73, 23.305], [8.522, 3.44, 22.928], [3.327, 5.954, 19.708], [5.02, 8.692, 22.926], [6.746, 0.321, 19.565], [1.52, 7.221, 21.539], [5.017, 1.975, 21.535], [5.019, 7.223, 21.537], [3.267, 9.981, 23.288], [3.189, 0.715, 19.649], [8.661, 9.738, 19.213], [6.572, 3.136, 19.817], [3.523, 8.74, 18.906], [6.677, 4.131, 17.698], [8.55, 8.232, 17.983], [10.267, 7.543, 23.354], [3.269, 6.104, 21.832], [4.748, 5.804, 17.521], [1.747, 4.618, 19.25], [1.154, 2.97, 18.343], [10.212, 5.695, 19.623], [6.768, 6.107, 21.829], [1.64, 9.704, 19.239], [10.273, 2.29, 23.348], [1.558, 5.859, 17.718], [8.519, 8.694, 22.926], [5.094, 1.582, 17.361], [8.524, 4.699, 21.349], [1.523, 1.974, 21.53], [1.514, 9.946, 21.341], [3.512, 3.533, 18.983], [6.771, 9.986, 23.298], [6.042, 6.838, 15.132], [5.024, 9.947, 21.342], [10.274, 4.733, 23.306], [10.279, 7.218, 18.092], [3.269, 2.287, 23.355], [6.789, 5.919, 19.713], [6.658, 4.05, 13.006], [5.014, 4.697, 21.349], [5.018, 3.44, 22.93], [6.807, 1.774, 14.52], [6.769, 4.733, 23.3], [5.963, 5.065, 16.049], [3.193, 7.104, 17.759], [7.31, 7.616, 13.877], [10.312, 0.552, 19.61], [8.517, 7.224, 21.537], [10.271, 0.855, 21.822], [6.769, 2.293, 23.351], [1.519, 8.69, 22.926], [6.769, 0.858, 21.823], [3.271, 7.541, 23.358], [10.268, 9.984, 23.297], [8.52, 1.974, 21.535], [8.466, 0.573, 17.668], [9.129, 5.63, 17.241], [1.522, 3.439, 22.928], [1.519, 4.695, 21.346], [8.678, 6.22, 13.788], [7.87, 4.179, 15.293], [9.362, 8.898, 11.363], [7.779, 10.574, 13.757], [4.479, 8.614, 14.458], [4.661, 1.78, 15.191], [10.339, 2.01, 15.851], [2.457, 0.359, 13.684], [3.745, 10.387, 15.17], [8.868, 2.94, 18.488], [0.152, 7.252, 15.29], [1.381, 8.382, 17.624], [4.847, 10.091, 19.409], [2.51, 2.28, 15.649], [9.419, 0.339, 12.383], [1.003, 9.781, 14.784], [3.022, 1.919, 17.937], [2.25, 9.552, 16.223]]}, "run_times": ["melt and quench of 2 cells with the learned potential PET-MAD, 64 runs (162 atoms): 2,001 to 4,975 s each on 4 vCPUs (AMD EPYC, Intel Xeon).", "r²SCAN relaxation, 128 runs (162 atoms): 108 to 693 s each on 16 vCPUs (AMD EPYC, Intel Xeon).", "HSE06 single point, 4 runs (162 atoms): 415 to 692 s each on 16 vCPUs (AMD EPYC)."]}